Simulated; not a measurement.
{"formula": "IrV3O9", "space_group": "C2/c", "property": "band gap", "method": {"name": "HSE06, without phonons or spin–orbit coupling, but for the values that name the coupling", "program": "dft", "known_error": "We have no test on such crystals, and in our tests on nine compounds of Pd, Pt or Ir without moments, none an oxide, fluoride or chloride, HSE06 missed the measured gap by 0.3 eV on average, either way."}, "notes": ["In our tests on eight semiconductors of Ru or Ir, HSE06's gaps were 0.3 eV wider than measured on average, and r²SCAN's were the nearer in six.", "Coordinates of k are in the reciprocal axes of the conventional cell."], "values": {"band_gap_eV": 1.65, "gap_type": "indirect", "valence_top_at": "zone-boundary point k = (0.5, 0.5, −0.5)", "conduction_bottom_at": "Γ", "least_direct_gap_eV": 1.7, "least_direct_gap_at": "Γ", "band_gap_with_spin_orbit_eV": 1.58}, "structure": {"cell": {"a": 14.066, "b": 6.984, "c": 10.05, "beta": 125.99}, "sites": [["Ir", "4c", 0.25, 0.25, 0], ["V", "4e", 0, 0.4751, 0.25], ["V", "8f", 0.1223, 0.1002, 0.1815], ["O", "4a", 0, 0, 0], ["O", "8f", 0.0734, 0.3271, 0.1958], ["O", "8f", 0.1023, 0.3916, 0.9099], ["O", "8f", 0.1619, 0.0391, 0.8421], ["O", "8f", 0.2319, 0.1254, 0.1618]], "relaxed_in": "r²SCAN+U (U = 1 eV on V)", "starting_structure": "a calculated one from the Alexandria database"}, "ground_state": {"method": "r²SCAN+U", "program": "dft", "energy_above_hull_meV_per_atom": 17, "band_gap_eV": 0.79, "band_gap_with_spin_orbit_eV": 0.72, "magnetic_order": "none"}, "notes_on_the_results": {"notes": ["The gap with spin–orbit coupling is HSE06's, less the 0.07 eV that the coupling takes from the gap in r²SCAN on this structure."]}, "run_times": {"this_property": ["HSE06 single point with band energies (26 atoms, 45 k-points, bands at 6 k-points): 58 s on 16 vCPUs (AMD EPYC).", "r²SCAN single point, 2 runs (26 atoms): 9 s (30 k-points) and 33 s (108 k-points) on 4 vCPUs.", "r²SCAN single point with band energies (26 atoms, 60 k-points, bands at 107 k-points): 3 s on one H100 GPU.", "r²SCAN single point with band energies (26 atoms, 60 k-points, bands at 21 k-points): 19 s on 4 vCPUs (Intel Xeon 6975P-C).", "r²SCAN+SOC single point with band energies (26 atoms, 45 k-points, with a search for the band edges over many further k-points): 29 s on 16 vCPUs (AMD EPYC).", "Together these used 27 vCPU-minutes and 3 s of an H100.", "Of these, the runs added for a hybrid functional (methods run: HSE06) used 15 vCPU-minutes.", "Of these, the runs added for a study of the band edges with spin–orbit coupling (methods run: r²SCAN, r²SCAN+SOC) used 12 vCPU-minutes and 3 s of an H100.", "A calculation may also rest on runs that weren't added for it."]}}